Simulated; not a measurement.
{"formula": "BaAu2O4", "space_group": "I4_1/a", "property": "point defect", "of": {"defect": "O vacancy"}, "method": {"name": "HSE06 supercell at one k-point, with the atoms held where r²SCAN left them after a search in PBEsol, and corrected for its size", "program": "VASP 6.6.1, with our DFT code for the band gap and the permittivities, and pydefect 0.10.1 for the correction", "known_error": "Seven anion vacancies' levels were 0.5 eV from measured ones on average."}, "notes": ["Charges from +2 to −2 were calculated, in a supercell of 70 atoms whose images lie 10.3 Å apart. There, at one mean-value k-point, away from Γ, VASP relaxed twelve defect structures with PBEsol, and then, with r²SCAN, the best at each charge that the defect held. A relaxation stops, often at its first step in the second functional, once it is predicted to gain under 4 meV more in the first or 8 meV in the second, and that gain is counted. One that runs out of steps may have up to 50 meV left. The size correction (after Kumagai and Oba) uses a static permittivity of 9.5 to 11.4 by axis.", "The remaining notes are on the crystal's structure and ground state.", "In our tests on compounds of Rh, Ir, Pd, Pt or Au with oxygen or a halogen, the gap in r²SCAN was typically 30 to 50% narrower than HSE06's, which may itself be too wide."], "caution": "Some of these results are doubtful; see the notes after them.", "values": {"host_band_gap_eV": 3.1, "stable_charges": [0, -1, -2], "transition_levels": [{"charges": "0/-1", "above_valence_band_eV": 2.12, "below_conduction_band_eV": 0.98}, {"charges": "-1/-2", "above_valence_band_eV": 2.76, "below_conduction_band_eV": 0.34}]}, "structure": {"origin_choice": 2, "cell": {"a": 6.472, "c": 10.27}, "sites": [["Ba", "4a", 0, 0.25, 0.125], ["Au", "8d", 0, 0, 0.5], ["O", "16f", 0.1491, 0.0153, 0.3291]], "relaxed_in": "r²SCAN", "starting_structure": "a measured one from the Crystallography Open Database"}, "ground_state": {"method": "r²SCAN", "program": "our DFT code", "energy_above_hull_meV_per_atom": 0, "magnetic_order": "none"}, "notes_on_the_results": {"notes": ["VASP then ran HSE06 on three of the defect's structures and on the perfect cell, with the atoms held. Those are the states that were stable in r²SCAN or might become so, and the hybrid hasn't tested any other charge. The valence-band top is the perfect cell's highest level, moved by r²SCAN's step from its k-point to the true top, and the gap of 3.1 eV is HSE06's by our DFT code. These values leave out spin–orbit coupling, which narrows the ground state's gap by 0.09 eV.", "As the Fermi level rises through the gap, the defect's charge goes from 0 to −1, then −2. (0/−1) lies 2.12 eV above the valence-band top and 0.98 eV below the conduction-band bottom. (−1/−2) lies 2.76 eV above the valence-band top and 0.34 eV below the conduction-band bottom. No positive state was found to be stable in the gap.", "Counting from the valence-band top, the study from r²SCAN's energies, in the same gap, has (0/−1) at 2.24 eV; (−1/−2) at 2.85 eV.", "At a charge of 0, its 2 nearest Au (at first 2.01 Å away) move about 0.25 Å inwards. At a charge of −1, with one unpaired electron and 82% of the atoms' spin on two Au and two O, its 2 nearest Au (at first 2.01 Å away) move about 0.25 Å inwards. At a charge of −2, its 2 nearest Au (at first 2.01 Å away) move about 0.25 Å inwards.", "In the study in r²SCAN, the last electron at a charge of −2 is bound hardly more deeply, if at all, than one that traps itself in the perfect crystal, which gains perhaps 0.21 eV with its self-interaction avoided. So it may belong or pass to the host, and that charge may not be stable. HSE06 often makes so wide a gap too narrow, by a few tenths of an eV or, in the widest, by over 2 eV, so levels may lie further from one edge or both than is given, and one just inside the true gap may be missed."]}, "run_times": {"this_property": ["Our DFT code, r²SCAN single point (14 atoms, 4×4×4 k-mesh): 10 s on 4 vCPUs (AMD EPYC).", "Our DFT code, HSE06 single point with band energies (14 atoms, 4×4×4 k-mesh, bands at 2 k-points): 59 s on 16 vCPUs (AMD EPYC).", "Our DFT code, r²SCAN single point with band energies (14 atoms, 5×5×5 k-mesh, bands at 4 k-points): 13 s on 4 vCPUs (AMD EPYC).", "Our DFT code, r²SCAN DFPT Γ-point phonons, permittivity and Born charges with their ground state (14 atoms, 75 k-points, further k-points of its own for the field's response): 1.7 min on 4 vCPUs (Intel Xeon Platinum 8375C).", "pydefect, finite-size charge corrections, 13 runs: 2 to 3 s each on 4 vCPUs, summing to 28 s.", "Its runs, timed or not, include those on the perfect crystal, and the semilocal search for the defect's structures."]}}